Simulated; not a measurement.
{"formula": "Ba2YSbO6", "space_group": "Fm-3m", "property": "quasiparticle band gap", "method": {"name": "G₀W₀ from r²SCAN, without phonons or spin–orbit coupling, but for the values that name the coupling", "program": "dft", "known_error": "In our tests on 25 oxides such as SnO₂, CaO and LaAlO₃, G₀W₀ from r²SCAN missed 12 measured band gaps by 0.4 eV on average, either way, and lay 0.3 above 13 edges of absorption."}, "notes": ["For the gap with spin–orbit coupling, each band edge is moved as the coupling moves it in r²SCAN.", "Excitons absorb light below this gap: by some tens of meV in a covalent semiconductor, by up to several tenths of an eV in an oxide, and by 1 to 4 eV where molecular ions or separate groups, such as NO₂⁻ or VO₄³⁻, hold them.", "The DFT code gives the quasiparticle levels, and our own scripts extrapolate them in plane waves and k-points and interpolate them onto a denser mesh of k-points.", "Coordinates of k are in the reciprocal axes of the conventional cell."], "caution": "Some of these results are doubtful; see the notes after them.", "structure": {"cell": {"a": 8.434}, "sites": [["Ba", "8c", 0.25, 0.25, 0.25], ["Y", "4a", 0, 0, 0], ["Sb", "4b", 0.5, 0.5, 0.5], ["O", "24e", 0.2639, 0, 0]], "relaxed_in": "r²SCAN", "starting_structure": "a calculated one from the Materials Project"}, "values": {"band_gap_eV": 6.34, "gap_type": "direct, or nearly so", "valence_top_at": "Γ", "conduction_bottom_at": "Γ", "least_direct_gap_eV": 6.34, "numerical_error_eV": 0.06, "quasiparticle_weight_at_valence_top": 0.77, "quasiparticle_weight_at_conduction_bottom": 0.83, "gap_between_the_same_states_in_r²SCAN_eV": 4.76, "gap_between_the_same_states_with_bare_exchange_eV": 14.5, "band_gap_with_spin_orbit_eV": 6.34, "least_direct_gap_with_spin_orbit_eV": 6.34}, "ground_state": {"method": "r²SCAN", "program": "dft", "energy_above_hull_meV_per_atom": 0, "band_gap_eV": 4.76, "band_gap_with_spin_orbit_eV": 4.76, "magnetic_order": "none"}, "notes_on_the_results": {"notes": ["Other k-points, in another valley or along a flat band, lie so near an edge in energy that whether the gap is direct is too close to tell. Taken at face value, the valence band is 0.03 eV lower at a point near k = (0.5, 0, 0) than at Γ.", "On 64 k-points, with the screening and the empty bands cut off at 100 eV, G₀W₀'s gap is an unconverged 6.13 eV. Extrapolating the mesh, from 16 and 64 points, changes that by −0.01 eV. Extrapolating the basis, by runs with harder PAW files and cutoffs of up to 260 eV on a coarser mesh, and by a remainder that is fitted to higher cutoffs in small cells, changes it by +0.21 eV. The numerical error is about ±0.06 eV, mostly from the basis.", "Spin–orbit coupling changes r²SCAN's gap by under 0.02 eV."]}, "run_times": {"this_property": ["G₀W₀@r²SCAN quasiparticle energies with their ground state, 6 runs (10 atoms): from 5 s (4 k-points, 382 bands, 100 eV screening cutoff) to 19 s (4 k-points, 1,472 bands, 260 eV screening cutoff) on 4 vCPUs (AMD EPYC), summing to 67 s.", "r²SCAN single point with band energies (10 atoms, 4×4×4 k-mesh, bands at 4 k-points): 6 s on 4 vCPUs (Intel Xeon Platinum 8488C).", "r²SCAN+SOC single point with band energies (10 atoms, 4×4×4 k-mesh, with a search for the band edges over many further k-points): 5 s on 16 vCPUs (AMD EPYC).", "Together these used 6.2 vCPU-minutes."]}}